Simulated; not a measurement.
{"formula": "LaZn2PN4", "space_group": "I-42m", "property": "infrared spectrum", "method": {"name": "r²SCAN, from the harmonic vibrations at Γ and the Born charges", "program": "dft", "known_error": "In our tests of r²SCAN on 200 measured infrared and Raman lines of 41 crystals, half of the frequencies were within 1.6% and nine in ten within 7%, soft ones worst, but no intensity was compared with a measurement."}, "notes": ["By symmetry, the optical modes are 2A1 + 2B1, seen in Raman spectra alone; 4B2 + 6E, seen in both Raman and infrared spectra; and A2, seen in neither.", "Only a few kinds of bond are examined in naming a mode's motion, so it may also stretch others.", "The lines are at their harmonic, transverse frequencies. Stability away from Γ wasn't calculated. Intensities are areas, averaged over directions and for a mole of the formula as it's written. A relative one has the largest as 100, and is null where symmetry forbids the line. Brackets give the direction of the field that is absorbed. Only the main shares of the kinetic energy are given.", "The remaining notes are on the crystal's structure and ground state.", "The gap in r²SCAN is typically 20 to 30% too narrow, by our tests."], "values": {"infrared_active_lines": 10, "strongest_line_cm-1": 860, "its_intensity_km_per_mol": 3166, "total_intensity_km_per_mol": 9736, "highest_polar_longitudinal_frequency_cm-1": 954, "lines": [{"frequency_cm-1": 155, "symmetry": "B1", "relative_intensity": null, "raman_active": true, "kinetic_energy": "Zn 100%"}, {"frequency_cm-1": 158, "symmetry": "B2 (∥ c)", "relative_intensity": 4, "raman_active": true, "kinetic_energy": "La 60%, Zn 31%"}, {"frequency_cm-1": 176, "symmetry": "E (⊥ c)", "relative_intensity": 3, "raman_active": true, "kinetic_energy": "La 55%, Zn 36%"}, {"frequency_cm-1": 207, "symmetry": "E (⊥ c)", "relative_intensity": 0, "raman_active": true, "kinetic_energy": "Zn 98%"}, {"frequency_cm-1": 235, "symmetry": "B2 (∥ c)", "relative_intensity": 25, "raman_active": true, "kinetic_energy": "N 49%, Zn 32%, P 18%", "motion": "shifts PN₄ groups"}, {"frequency_cm-1": 286, "symmetry": "E (⊥ c)", "relative_intensity": 61, "raman_active": true, "kinetic_energy": "N 60%, P 20%, Zn 15%", "motion": "shifts PN₄ groups"}, {"frequency_cm-1": 324, "symmetry": "E (⊥ c)", "relative_intensity": 2, "raman_active": true, "kinetic_energy": "N 76%", "motion": "turns PN₄ groups"}, {"frequency_cm-1": 445, "symmetry": "A1", "relative_intensity": null, "raman_active": true, "kinetic_energy": "N 100%", "motion": "bends PN₄ groups"}, {"frequency_cm-1": 480, "symmetry": "A2", "relative_intensity": null, "raman_active": false, "kinetic_energy": "N 100%", "motion": "turns PN₄ groups"}, {"frequency_cm-1": 557, "symmetry": "B1", "relative_intensity": null, "raman_active": true, "kinetic_energy": "N 100%", "motion": "bends PN₄ groups"}, {"frequency_cm-1": 580, "symmetry": "B2 (∥ c)", "relative_intensity": 22, "raman_active": true, "kinetic_energy": "N 54%, P 45%", "motion": "bends PN₄ groups"}, {"frequency_cm-1": 597, "symmetry": "E (⊥ c)", "relative_intensity": 59, "raman_active": true, "kinetic_energy": "N 69%, P 30%", "motion": "bends PN₄ groups"}, {"frequency_cm-1": 843, "symmetry": "B2 (∥ c)", "relative_intensity": 32, "raman_active": true, "kinetic_energy": "N 75%, P 25%", "motion": "stretches P–N antisymmetrically"}, {"frequency_cm-1": 860, "symmetry": "E (⊥ c)", "relative_intensity": 100, "raman_active": true, "kinetic_energy": "N 72%, P 28%", "motion": "stretches P–N antisymmetrically"}, {"frequency_cm-1": 865, "symmetry": "A1", "relative_intensity": null, "raman_active": true, "kinetic_energy": "N 100%", "motion": "stretches P–N symmetrically"}]}, "structure": {"cell": {"a": 5.23, "c": 6.98}, "sites": [["La", "2a", 0, 0, 0], ["Zn", "4d", 0, 0.5, 0.25], ["P", "2b", 0, 0, 0.5], ["N", "8i", 0.1849, 0.1849, 0.3655]], "relaxed_in": "r²SCAN", "starting_structure": "a calculated one from the Alexandria database"}, "ground_state": {"method": "r²SCAN", "program": "dft", "energy_above_hull_meV_per_atom": 0, "magnetic_order": "none"}, "notes_on_the_results": {"notes": ["The Born charges, as means over directions and each element's atoms, are 4.19 for La, 1.99 for Zn, 3.71 for P and −2.97 for N. A line's dipole needn't follow from the mean Born charges, since their principal values run from −3.87 to −2.48 for N."]}, "run_times": {"this_property": ["r²SCAN DFPT Γ-point phonons, permittivity and Born charges with their ground state (8 atoms, 144 k-points, further k-points of its own for the field's response): 13 s on 16 vCPUs (AMD EPYC)."]}}